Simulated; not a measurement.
{"formula": "KGd(CO3)2", "space_group": "C2/c", "property": "lattice thermal conductivity", "of": {"temperature_K": 300}, "method": {"name": "the phonons' Boltzmann equation with three-phonon, four-phonon and isotope scattering but none by spins, and wave-like tunnelling between branches, on forces from r²SCAN", "program": "The DFT code, phono3py 4.13 and FourPhonon 1.3, with our own scripts for the force constants", "known_error": "In our tests near 300 K, some in PBEsol, crystals that were too anharmonic for this method or had imaginary modes came out at 0.3 to 4 times the measured value."}, "notes": ["The crystal is taken as perfectly ordered, and any mixing of its elements on one kind of site, as in a solid solution, would usually lower the conductivity, and greatly if their masses differ widely.", "The forces are those of the antiferromagnetic state that was calculated, at 0 K. Heat that the spins carry is left out, and so is their scattering of phonons. That scattering would lower the lattice's part, above all where the spins are disordered. In our test at 300 K, MnF₂, MnO and MnTe, and NiO and Fe₂O₃ with a U, came out at 0.7 to 1.4 times their measured conductivities, but Cr₂O₃ at 3.4 times.", "An element's sites are numbered in the order in which the structure lists them.", "Wavevectors q are in the reciprocal axes of the conventional cell.", "The remaining notes are on the crystal's structure and ground state.", "The gap in r²SCAN is typically 20 to 30% too narrow, by our tests.", "r²SCAN can choose the wrong magnetic order, or give one to a crystal that really has none."], "caution": "Some of these results are doubtful; see the notes after them.", "structure": {"cell": {"a": 8.458, "b": 9.683, "c": 6.962, "beta": 110.51}, "sites": [["K", "4e", 0, 0.1261, 0.25], ["Gd", "4e", 0, 0.5967, 0.25], ["C", "8f", 0.233, 0.3777, 0.2598], ["O", "8f", 0.0879, 0.3834, 0.1094], ["O", "8f", 0.173, 0.2277, 0.7151], ["O", "8f", 0.229, 0.0192, 0.6171]], "relaxed_in": "r²SCAN", "starting_structure": "a calculated one from the Materials Project"}, "values": {"conductivity_W_per_m_K": null}, "ground_state": {"method": "r²SCAN", "program": "dft", "energy_above_hull_meV_per_atom": 0, "magnetic_order": "antiferromagnetic", "kind_of_order_is_decided_in_this_method": false}, "notes_on_the_results": {"notes": ["The conductivity isn't settled, since the calculation gives its phonons a mean width of 12.5% of their frequencies, which is too wide for the method, whose limit is 8%. That width may be the method's error, since the crystal has stiff bonds, with phonons up to 1639 cm⁻¹, and where such bonds swing, as in a molecular ion, this method can overstate four-phonon scattering. Without four-phonon scattering, whose calculated rates are unsure once they are so high, the mean width would be 4.8%. The fitted force constants give no imaginary phonon.", "The solution itself came to 0.89 W/(m K), as a mean over directions. That and the figures below may be far off, and count as no values. In our tests, crystals that were too anharmonic mostly came out at 0.4 to 0.9 times their measured conductivities, but CuI at 4 times. The force constants were fitted to the forces in 70 randomly displaced supercells, with Born charges found by perturbation theory with PBEsol, on the crystal as relaxed in that.", "By direction, the solution came to 0.85 W/(m K) along a, 0.97 along b and 0.84 along c, and its principal values are 0.82, 0.89 and 0.97. The lowest lies 30° from c.", "The heat capacity is 2.03 MJ/(m³ K). In displacements as large as classical thermal motion's, the cubic forces are 13% of the harmonic ones. The strongest bonds set that figure, which says little of a loosely held atom. Over all the modes, most of which carry little heat, the phonons' widths are on average 12.5% of their frequencies, and would be 4.8% without four-phonon scattering. Four-phonon collisions make 48% of the scattering of those that carry the heat.", "Half of the heat is carried by phonons below 43 cm⁻¹, and nine tenths below 264, in a spectrum that reaches 1639 and whose widest gap runs from 354 to 660. Half is carried by free paths of over 4.4 nm, in modes that hold 0.68% of the heat capacity. Half is carried by phonons that are faster than 2.5 km/s, and half by those that live longer than 1.7 ps. These medians follow whichever modes still carry the heat, so more scattering can raise them.", "By frequency, in steps of 50 cm⁻¹ from zero, the shares of the heat are 58, 17, 10, 3, 2, 4 and 4%, with 3% above 350. By branch, counted from the lowest at each wavevector, the first 6 carry 18, 35, 14, 2, 2 and 1%, and the other 54 together 27%.", "These are the 8 modes with the largest shares of the heat on this mesh of 350 wavevectors, each with its number of equivalent wavevectors, its frequency, speed and lifetime, and their joint share: branch 2 at q = (0, 0, 1/7), ×2, 18 cm⁻¹, 2.5 km/s, 37 ps, 7.3%; branch 2 at q = (1/5, 1/5, −1/7), ×4, 29 cm⁻¹, 3.0 km/s, 7.9 ps, 4.1%; branch 2 at q = (1/5, 1/5, 0), ×4, 28 cm⁻¹, 3.0 km/s, 6.3 ps, 3.3%; branch 2 at q = (0, 1/5, 0), ×2, 27 cm⁻¹, 3.8 km/s, 6.5 ps, 3.0%; branch 3 at q = (0, 1/5, 0), ×2, 40 cm⁻¹, 5.6 km/s, 2.7 ps, 2.6%; branch 2 at q = (0, 1/5, 1/7), ×4, 35 cm⁻¹, 3.4 km/s, 3.7 ps, 2.4%; branch 3 at q = (0, 1/5, 1/7), ×4, 44 cm⁻¹, 4.9 km/s, 1.7 ps, 2.3%; branch 2 at q = (1/5, 0, 0), ×2, 31 cm⁻¹, 3.4 km/s, 5.2 ps, 2.3%. The modes nearest Γ also stand for the longer waves that the mesh misses, so their shares, and those of the lowest frequencies, depend on the mesh. The four-phonon rates are sampled at random, so the lifetime and share of a mode that is scattered mostly that way can be far off.", "It would be 69% higher without four-phonon scattering, the same with one isotope of each element, and the same by relaxation times, which treat every collision as resisting the flow. Tunnelling between modes gives 47% of it, or 0.42 W/(m K), which is left out of the shares of the heat above. Our own correction for the longest sound waves, which phono3py's mesh samples poorly, gives 9% of the conductivity. In grains of 100 nm, whose walls scatter every phonon, it is 0.84 W/(m K), or 94% as much. That includes 0.42 W/(m K) of tunnelling, which was calculated again with the walls' scattering added to the modes' widths. Of the heat in those grains, tunnelling aside, half is carried below 47 cm⁻¹ and nine tenths below 278, and the lowest three branches carry 64%. With tunnelling, the conductivity within such a grain is 0.81 W/(m K) along a, 0.93 along b and 0.74 along c. Tunnelling isn't calculated again for the mean values without four-phonon scattering and with one isotope of each element, but is held at 0.42 W/(m K).", "By the fitted force constants, the lowest optical mode at Γ is 71 cm⁻¹, moving the atoms mostly along a, with 58% of its kinetic energy on Gd, 24% on O (15% on O2) and 13% on K; and the lowest mode of the waves that double the cell, at q = (1/2, 1/2, 0), is 32 cm⁻¹, with 63% of its kinetic energy on Gd and 28% on O (11% on O1 and 10% on O2). Under 40 cm⁻¹ the fit can be off by tens of cm⁻¹, and can hide a weak instability. A mode can be low because its atoms are heavy, so these shares needn't show which atom is held most loosely.", "At 300 K its phonons are strongly damped. Heat then also shifts their frequencies, which is left out, and can change the value by a third or more. The widths and the four-phonon share may be too high, and the conductivity too low, since the crystal has stiff bonds, with phonons up to 1639 cm⁻¹, and where such bonds swing, as in a molecular ion, this method can overstate four-phonon scattering.", "A separate calculation of its harmonic spectrum, by frozen waves, found no imaginary mode at its own wavevectors.", "The remaining notes are on the crystal's structure and ground state.", "The magnetic order is undecided, since the lowest states are too close to rank with confidence."]}, "run_times": {"this_property": ["Drawing of randomly displaced supercells: 3 s on 4 vCPUs (Intel Xeon).", "r²SCAN single point, 74 runs (spin-polarised): from 12 s (60 atoms, 4 k-points) to 57 s (100 atoms, 9 k-points) on 16 vCPUs (AMD EPYC), summing to 31 min.", "PBEsol single point (20 atoms, 45 k-points, spin-polarised): 22 s on 4 vCPUs (AMD EPYC).", "PBEsol single point (20 atoms, 160 k-points, spin-polarised): 25 s on 16 vCPUs (AMD EPYC).", "PBEsol relaxation (20 atoms, 45 k-points, spin-polarised, 9 steps): 25 s on 16 vCPUs (AMD EPYC).", "PBEsol single point with band energies, 2 runs (20 atoms, 160 k-points, spin-polarised): 29 s (bands at 39 k-points) and 37 s (bands at 90 k-points) on 16 vCPUs (AMD EPYC).", "PBEsol DFPT permittivity and Born charges with their ground state (20 atoms, 45 k-points, further k-points of its own for the field's response, spin-polarised): 46 s on 16 vCPUs (AMD EPYC).", "phono3py and FourPhonon, phonon Boltzmann transport with three-phonon scattering and randomly sampled four-phonon processes, after a fit of force constants to given forces (20 atoms, 350 three-phonon q-points): 5.6 min on 16 vCPUs (AMD EPYC).", "Together these used 10 vCPU-hours."]}}